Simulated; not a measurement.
{"formula": "BaLa2IrO6(O2)", "space_group": "P2/m", "property": "relaxed structure and formation energy", "method": {"name": "r²SCAN", "program": "dft", "known_error": "On oxides and halides in our tests, it missed measured formation enthalpies by 0.07 eV per atom and volumes by 1% on average. Its competing phases and elements may have used any of our builds. Put on one zero, their energies agreed within 0.13 meV per atom in nine of ten, but about one magnetic run in fifty ended in another state."}, "notes": ["A learned potential took the relaxation's first steps, and DFT finished it. No distortion of lower symmetry was looked for, except any that an order of spins or orbitals brings, so the crystal may be unstable against one.", "The values with spin–orbit coupling rest on a further run, with no atom moved and the spins started along c. All the others leave it out.", "The hull is built from a list of measured and predicted phases of these elements, in the same method. Most of those were relaxed by a learned potential and then loosely by DFT, which in a few left the potential's cell as it was.", "In our tests the cohesive energies of 22 transition metals missed by 0.4 eV per atom on average, and a compound carries its elements' errors in proportion.", "A label such as O1 counts that element's sites, in the structure's order.", "The formation energy is relative to bcc Ba, double hcp La, fcc Ir and O₂ molecules.", "Our list of phases has no other structure of this formula, so none was compared.", "Its gap is called direct or indirect in the zone of the magnetic cell, which is twice as large as the crystal's primitive cell and folds its bands.", "With spin–orbit coupling a gap in r²SCAN is usually too narrow, so it needn't be nearer the real one than the gap without.", "The magnetic orders were compared without spin–orbit coupling, which is strong on Ir, and can change which is lowest.", "r²SCAN can choose the wrong magnetic order, or give one to a crystal that really has none."], "caution": "Some of these results are doubtful; see the notes after them.", "values": {"formation_energy_eV_per_atom": -2.366, "energy_above_hull_meV_per_atom": 44, "cohesive_energy_eV_per_atom": 5.68, "band_gap_eV": 0.93, "gap_is_direct": false, "least_direct_gap_eV": 0.95, "density_g_per_cm3": 7.44, "volume_Å3_per_atom": 13.68, "magnetic_order": "antiferromagnetic", "kind_of_order_is_decided_in_this_method": true, "net_moment_μB_per_formula_unit": 0.0, "formation_energy_with_spin_orbit_eV_per_atom": -2.372, "band_gap_with_spin_orbit_eV": 0.76, "dimensions_of_bonding": 3, "is_polar": false, "nearest_neighbours_Å": {"O–O": 1.46, "Ir–O": 1.93, "La–O": 2.49, "Ba–O": 2.77}, "neighbours": {"Ba": "12 O at 2.77 to 3.03 Å", "La": "10 O at 2.49 to 2.73 Å [1 more O at 3.51 Å]", "Ir": "6 O (4 at 1.93 and 2 at 1.94 Å) [IrO₆ octahedron, angles 85 to 95°]", "O1": "1 Ir at 1.94 Å, 2 La at 2.73 Å and 2 Ba at 2.77 and 2.88 Å", "O2": "1 O at 1.46 Å, 2 La at 2.49 and 2.58 Å and 2 Ba at 2.81 Å", "O3": "1 Ir at 1.93 Å, 3 La (1 at 2.52, 1 at 2.61 and 1 at 2.62 Å) and 1 Ba at 3.03 Å"}, "shortest_distances_of_other_pairs_Å": {"La–Ir": 3.25, "La–La": 3.46, "Ba–Ir": 3.63}, "lowest_mixture_of_other_formulas": [{"formula": "Ba3Ir2O9", "space_group": "R-3c", "share_of_atoms": 0.389, "formation_energy_eV_per_atom": -1.912, "structure_is_from": "Alexandria"}, {"formula": "La2O2(O2)", "space_group": "C2/m", "share_of_atoms": 0.333, "formation_energy_eV_per_atom": -3.141, "structure_is_by_analogy": true}, {"formula": "La2IrO6", "space_group": "P2_1/c", "share_of_atoms": 0.25, "formation_energy_eV_per_atom": -2.475, "structure_is_from": "Alexandria"}, {"formula": "O2", "space_group": "C2/m", "share_of_atoms": 0.028, "formation_energy_eV_per_atom": -0.028, "structure_is_from": "the Materials Project"}], "energy_above_that_mixture_meV_per_atom": 44}, "structure": {"cell": {"a": 4.39, "b": 5.42, "c": 7.226, "beta": 107.24}, "sites": [["Ba", "1a", 0, 0, 0], ["La", "2n", 0.3352, 0.5, 0.7004], ["Ir", "1g", 0.5, 0, 0.5], ["O", "2m", 0.3911, 0, 0.742], ["O", "2n", 0.167, 0.5, 0.001], ["O", "4o", 0.2081, 0.2632, 0.3864]], "relaxed_in": "r²SCAN", "before_relaxation": {"source": "a calculated one from the Alexandria database", "space_group": "P2/m", "cell": {"a": 4.413, "b": 5.47, "c": 7.285, "beta": 106.87}, "sites": [["Ba", "1a", 0, 0, 0], ["La", "2n", 0.3362, 0.5, 0.6992], ["Ir", "1g", 0.5, 0, 0.5], ["O", "2m", 0.3908, 0, 0.744], ["O", "2n", 0.168, 0.5, 0.0001], ["O", "4o", 0.2083, 0.2661, 0.3872]]}}, "notes_on_the_results": {"notes": ["Through its 12 O, Ba shares faces with 8 La and 2 Ir, edges with 4 Ba, and corners with 4 La and 2 Ir. Through its 10 O, La shares faces with 4 Ba, 2 La and 2 Ir, edges with 3 La, and corners with 2 Ba, 2 La and 2 Ir. Through its 6 O, Ir shares faces with 2 Ba and 4 La, and corners with 2 Ba and 4 La.", "Without a U, the gap in r²SCAN of a compound with moments on an open d shell can be several times too narrow."]}, "run_times": {"relaxation_and_ground_state": ["The learned potential PET-MAD, first guess at the structure, which DFT may not use (12 atoms): 12 s on 4 vCPUs (AMD EPYC).", "r²SCAN single point, 9 runs (12 atoms): from 10 s (120 k-points, light settings) to 22 s (120 k-points, spin-polarised, light settings) on 4 vCPUs (AMD EPYC), summing to 2.6 min.", "r²SCAN single point, 10 runs (spin-polarised): from 8 s (24 atoms, 63 k-points, light settings) to 17 s (24 atoms, 128 k-points) on 16 vCPUs (AMD EPYC), summing to 1.8 min.", "r²SCAN relaxation, 3 runs (spin-polarised): from 12 s (24 atoms, 63 k-points, 2 steps) to 14 s (12 atoms, 112 k-points, 6 steps) on 16 vCPUs (AMD EPYC), summing to 39 s.", "r²SCAN single point with band energies, 3 runs (24 atoms, spin-polarised): from 11 s (45 k-points, bands at 10 k-points) to 38 s (128 k-points, bands at 110 k-points) on 16 vCPUs (AMD EPYC), summing to 75 s.", "r²SCAN+SOC single point with band energies, 2 runs (24 atoms, 45 k-points): 34 s (bands at 10 k-points) and 57 s (with a search for the band edges over many further k-points) on 16 vCPUs (AMD EPYC).", "Together these used 95 vCPU-minutes."]}}